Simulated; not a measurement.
{"material": "amorphous SiO₂/largely crystalline HfO₂ with an oxide layer of 50% Ca and 50% U", "family": "dipole layers between amorphous silica and largely crystalline hafnia", "design": {"dopant": "U", "codopant": "Ca", "share": 50}, "added_cations_1e14_per_cm2": {"Ca": 3.63, "U": 3.63}, "method": "Learned potentials made this structure. NEP89 quenched the two films, and PET-MAD relaxed them, and then, with every mass set to 25 u, melted the middle of the stack at 5000 K, held it at 3200 K for 4.5 ps, cooled it to 1400 K in 9 ps and then to 100 K, and relaxed it. r²SCAN at 500 eV (PAW, Γ point, dipole correction) then relaxed it for up to 12 steps, towards 0.12 eV/Å. Atoms tagged 0 stayed where the potentials put them, and those tagged 2 moved as one body. The undoped stacks' and crystalline oxides' values were calculated beforehand in the DFT code, with the same PAW files. A threshold shift is the vacuum step of a blank, which is the same stack with a layer of HfO₂, less this stack's.", "check_against_measurements": "This method missed its check: for six elements, differences between mean shifts were 0.32 V off, where 0.25 was allowed and predicting no change gives 0.44. That supports a large change's direction, and not its size. The other quantities are unchecked. No measured shift was compared for Ca. No measured shift was compared for U.", "limits": "There is no silicon channel, gate metal or fixed charge, and the layer was put at the interface by hand. The potentials have no explicit long-range electrostatics. PET-MAD's energies favour large dipoles more than r²SCAN's do, so it probably exaggerates differences between layers. The slab's free faces can set its gap. The melt's height is fixed by an assumed volume for each oxide, which the added thickness mostly repeats.", "note": "This is one small glass. Its step scatters from glass to glass by 0.6 to 1.2 V, depending on the layer, so only the mean of many is a prediction. A state's shares are as the DFT code divides it among the atoms, and another division would give other shares.", "zero_of_the_shifts": "The blank only adds HfO₂ to HfO₂, which should shift nothing, yet its vacuum step lies 0.26 ± 0.05 V from that of the stack with no layer, for an unknown cause. So the zero of these shifts is unsure by about that much, and those from the blank were mostly more negative than the measured ones.", "threshold_shift_of_all_cells_V": {"mean": -0.321, "standard_error": 0.074, "cells": 124, "mean_from_the_stack_with_no_layer": -0.041}, "r2SCAN": {"vacuum_step_hafnia_less_silica_eV": -0.478, "slab_gap_eV": 1.278, "highest_filled_state_shares": {"O": 0.8, "Si": 0.0, "Hf": 0.0, "U": 0.17, "Ca": 0.02}, "lowest_empty_state_shares": {"O": 0.1, "Si": 0.01, "Hf": 0.0, "U": 0.9, "Ca": 0.0}, "threshold_shift_V": -1.167, "largest_force_left_eV_per_angstrom": 1.367, "dopants": {"Ca": {"effective_coordination_number": 5.53, "oxygen_bond_angstrom": 2.345, "share_of_its_oxygens_on_Si": 0.32, "share_of_its_oxygens_on_Hf": 0.53}, "U": {"effective_coordination_number": 3.88, "oxygen_bond_angstrom": 1.959, "share_of_its_oxygens_on_Si": 0.27, "share_of_its_oxygens_on_Hf": 0.2}}, "Si_O_Si_bridges": 43, "oxygens_on_one_Si": 10, "O_O_bonds": 0}, "structure_from_the_learned_potentials": {"cell_angstrom": [10.5, 10.5, 30.0], "elements": "O Si Si O O Si Si O O Si O O Si O O O O O Si O O O O O O O O O Si O O Si O O O Si Si O O O Si O O O Si O O Si O O Si Si Si O Si O O O O Si O O Si Si Si O Si Si O O O O O O Hf O Hf Hf O O O O Hf Hf O Hf O O O O O O Hf Hf O O Hf Hf O O Hf O O Hf Hf O O O O Hf Hf O O Hf O O Hf O O O O O Hf O O Hf O Hf O Hf O O O O Hf O O O Hf O O O O Hf O U O O O O O O U Ca O O Ca O O U O O Ca O U Ca O O", "tags": "011101000001011010001111010101010000000011110111101000111001010111011001112211222121221112221211221122122221111211211122121212111222221211221121111111111111111111111111", "positions_angstrom": [[0.079, 10.281, 7.844], [5.194, 2.335, 11.266], [5.189, 5.223, 10.844], [1.0, 3.838, 10.028], [1.404, 2.57, 7.641], [6.864, 3.632, 9.203], [5.028, 10.358, 7.209], [2.867, 2.865, 5.53], [10.083, 4.404, 7.864], [9.795, 4.608, 6.253], [2.537, 8.238, 8.613], [8.256, 4.031, 9.956], [1.362, 2.436, 6.019], [9.515, 8.602, 12.128], [4.274, 1.063, 10.849], [9.0, 10.304, 5.685], [5.23, 6.791, 11.314], [5.268, 10.115, 8.788], [1.043, 3.939, 8.44], [8.203, 4.44, 5.902], [8.474, 9.38, 9.727], [3.635, 8.217, 16.082], [8.455, 3.187, 12.48], [1.068, 6.823, 10.509], [4.459, 1.349, 6.905], [5.497, 1.002, 15.783], [0.972, 0.906, 5.629], [3.654, 8.96, 10.755], [0.024, 10.211, 6.207], [0.618, 6.409, 12.926], [4.045, 9.175, 6.676], [6.96, 1.724, 16.005], [6.815, 3.069, 7.685], [0.403, 8.743, 5.686], [2.076, 5.134, 8.046], [9.358, 0.05, 8.897], [3.682, 5.298, 8.268], [0.218, 3.483, 5.492], [10.279, 6.094, 5.803], [7.656, 1.917, 5.566], [4.723, 8.226, 11.827], [9.201, 7.499, 16.78], [4.351, 3.737, 11.333], [1.332, 3.506, 12.654], [0.621, 7.326, 6.426], [3.636, 5.51, 9.894], [6.073, 1.954, 12.581], [4.776, 10.094, 10.359], [5.873, 9.392, 11.388], [2.228, 7.192, 6.215], [9.63, 6.98, 12.753], [4.264, 2.882, 6.376], [7.805, 0.562, 6.43], [8.265, 0.832, 7.976], [7.646, 1.834, 12.939], [6.259, 2.393, 10.041], [5.914, 4.95, 9.348], [6.435, 10.212, 6.426], [4.238, 3.925, 7.634], [8.11, 7.632, 15.524], [4.31, 6.599, 7.514], [8.925, 5.842, 11.795], [3.308, 7.849, 7.224], [8.065, 4.493, 11.535], [1.308, 7.405, 9.13], [10.032, 0.469, 10.352], [7.058, 3.302, 6.114], [9.026, 9.894, 11.213], [8.861, 7.046, 14.17], [5.545, 3.432, 5.497], [0.199, 7.421, 8.01], [7.683, 0.818, 17.15], [1.252, 8.283, 14.854], [4.545, 5.622, 18.782], [4.217, 3.714, 22.982], [0.335, 3.716, 24.456], [5.874, 8.947, 20.281], [3.135, 7.175, 19.262], [5.632, 5.468, 22.499], [3.103, 5.463, 22.694], [2.777, 0.212, 24.505], [7.183, 8.874, 18.583], [6.881, 1.963, 24.082], [0.4, 5.58, 20.377], [8.354, 5.464, 22.694], [6.882, 8.962, 24.083], [9.642, 0.121, 20.845], [1.672, 0.202, 20.623], [6.881, 3.243, 16.494], [8.026, 7.212, 24.506], [5.586, 3.716, 24.454], [5.63, 1.966, 22.497], [3.397, 3.736, 18.997], [1.632, 8.961, 24.084], [3.761, 3.64, 17.067], [10.109, 3.725, 20.845], [1.631, 5.462, 24.085], [4.218, 7.214, 22.984], [4.172, 8.243, 13.32], [1.685, 7.002, 17.34], [1.631, 1.963, 24.082], [0.336, 0.216, 24.456], [7.002, 7.21, 20.506], [9.469, 3.714, 22.982], [9.468, 7.215, 22.983], [0.335, 7.218, 24.458], [0.381, 1.967, 22.499], [3.106, 5.878, 12.646], [4.593, 1.83, 18.841], [8.428, 7.159, 18.884], [5.996, 5.443, 20.223], [3.104, 8.962, 22.694], [1.96, 8.972, 18.871], [3.733, 1.824, 16.276], [8.027, 0.212, 24.505], [2.803, 0.42, 17.258], [8.48, 0.086, 18.819], [4.453, 3.733, 20.8], [2.776, 7.21, 24.507], [3.103, 1.965, 22.693], [7.156, 5.656, 18.511], [8.353, 8.964, 22.694], [3.158, 0.249, 19.223], [2.777, 3.713, 24.508], [9.65, 7.272, 20.806], [9.467, 0.214, 22.981], [2.562, 2.225, 14.856], [5.82, 2.0, 20.419], [10.12, 3.431, 16.414], [4.217, 0.214, 22.982], [5.585, 0.218, 24.455], [0.382, 5.468, 22.5], [8.354, 1.965, 22.692], [5.585, 7.217, 24.458], [0.561, 8.986, 20.451], [0.382, 8.967, 22.498], [4.448, 8.955, 18.863], [4.239, 5.774, 14.989], [6.882, 5.462, 24.084], [5.632, 8.967, 22.5], [4.452, 7.244, 20.826], [6.95, 3.587, 20.094], [8.027, 3.712, 24.507], [0.347, 1.859, 20.363], [4.501, 0.176, 20.874], [0.806, 8.597, 16.941], [9.835, 8.976, 18.803], [0.005, 10.172, 16.482], [1.702, 7.271, 20.668], [9.564, 1.782, 18.869], [9.786, 5.652, 18.785], [7.764, 1.572, 14.541], [1.861, 4.982, 11.586], [5.688, 5.149, 16.673], [1.556, 5.011, 15.14], [6.989, 0.357, 20.167], [5.786, 9.106, 16.491], [7.772, 9.183, 15.258], [10.465, 1.723, 14.185], [0.693, 3.336, 14.831], [6.51, 4.765, 11.801], [8.323, 0.43, 12.3], [9.448, 10.259, 14.409], [2.023, 2.31, 19.334], [2.925, 7.036, 14.701], [8.584, 3.76, 18.114], [2.097, 5.203, 19.374], [6.733, 6.963, 15.97]]}, "structure_after_r2SCAN": {"cell_angstrom": [10.5, 10.5, 30.0], "elements": "O Si Si O O Si Si O O Si O O Si O O O O O Si O O O O O O O O O Si O O Si O O O Si Si O O O Si O O O Si O O Si O O Si Si Si O Si O O O O Si O O Si Si Si O Si Si O O O O O O Hf O Hf Hf O O O O Hf Hf O Hf O O O O O O Hf Hf O O Hf Hf O O Hf O O Hf Hf O O O O Hf Hf O O Hf O O Hf O O O O O Hf O O Hf O Hf O Hf O O O O Hf O O O Hf O O O O Hf O U O O O O O O U Ca O O Ca O O U O O Ca O U Ca O O", "tags": "011101000001011010001111010101010000000011110111101000111001010111011001112211222121221112221211221122122221111211211122121212111222221211221121111111111111111111111111", "positions_angstrom": [[0.079, 10.281, 7.844], [5.302, 2.304, 11.326], [5.265, 5.17, 10.836], [1.055, 3.85, 10.037], [1.404, 2.57, 7.641], [6.894, 3.598, 9.194], [5.028, 10.358, 7.209], [2.867, 2.865, 5.53], [10.083, 4.404, 7.864], [9.795, 4.608, 6.253], [2.537, 8.238, 8.613], [8.318, 3.99, 9.864], [1.362, 2.436, 6.019], [9.611, 8.532, 12.03], [4.417, 0.994, 10.957], [9.0, 10.304, 5.685], [5.345, 6.733, 11.249], [5.268, 10.115, 8.788], [1.043, 3.939, 8.44], [8.203, 4.44, 5.902], [8.491, 9.362, 9.702], [4.319, 7.277, 16.673], [8.609, 3.148, 12.341], [1.108, 6.793, 10.492], [4.459, 1.349, 6.905], [6.104, 0.767, 15.809], [0.972, 0.906, 5.629], [3.821, 8.912, 10.89], [0.024, 10.211, 6.207], [0.663, 6.303, 12.848], [4.045, 9.175, 6.676], [7.486, 1.617, 16.006], [6.815, 3.069, 7.685], [0.403, 8.743, 5.686], [2.076, 5.134, 8.046], [9.358, 0.05, 8.897], [3.682, 5.298, 8.268], [0.218, 3.483, 5.492], [10.279, 6.094, 5.803], [7.656, 1.917, 5.566], [4.986, 8.172, 11.855], [9.651, 7.343, 16.607], [4.437, 3.702, 11.37], [1.44, 3.541, 12.712], [0.621, 7.326, 6.426], [3.674, 5.466, 9.901], [6.233, 1.945, 12.623], [4.905, 10.045, 10.398], [6.09, 9.333, 11.317], [2.228, 7.192, 6.215], [9.693, 6.921, 12.624], [4.264, 2.882, 6.376], [7.805, 0.562, 6.43], [8.265, 0.832, 7.976], [7.826, 1.828, 12.887], [6.321, 2.358, 10.057], [5.946, 4.908, 9.334], [6.435, 10.212, 6.426], [4.238, 3.925, 7.634], [8.461, 7.556, 15.46], [4.31, 6.599, 7.514], [8.984, 5.834, 11.629], [3.308, 7.849, 7.224], [8.163, 4.452, 11.439], [1.317, 7.38, 9.113], [10.058, 0.444, 10.339], [7.058, 3.302, 6.114], [9.071, 9.844, 11.187], [8.969, 6.915, 14.046], [5.545, 3.432, 5.497], [0.199, 7.421, 8.01], [8.435, 0.758, 16.982], [2.236, 7.903, 14.884], [5.121, 5.398, 18.77], [4.805, 3.599, 22.868], [0.923, 3.602, 24.342], [6.42, 8.842, 20.203], [3.767, 7.046, 18.946], [6.22, 5.354, 22.385], [3.691, 5.349, 22.58], [3.365, 0.098, 24.39], [7.736, 8.779, 18.518], [7.469, 1.848, 23.968], [0.982, 5.476, 20.258], [8.942, 5.349, 22.58], [7.47, 8.847, 23.968], [10.211, -0.0, 20.702], [2.253, 0.048, 20.501], [7.221, 3.085, 16.576], [8.614, 7.097, 24.392], [6.174, 3.602, 24.34], [6.218, 1.852, 22.382], [3.94, 3.603, 18.928], [2.22, 8.846, 23.969], [4.17, 3.578, 16.972], [10.71, 3.604, 20.73], [2.219, 5.348, 23.97], [4.806, 7.099, 22.869], [4.706, 8.103, 13.417], [1.873, 6.737, 17.439], [2.219, 1.848, 23.968], [0.924, 0.102, 24.341], [7.587, 7.107, 20.468], [10.057, 3.599, 22.868], [10.056, 7.1, 22.868], [0.923, 7.103, 24.344], [0.969, 1.853, 22.384], [3.263, 5.931, 12.602], [5.165, 1.734, 18.681], [8.949, 7.049, 18.877], [6.555, 5.325, 20.178], [3.692, 8.848, 22.58], [2.5, 8.893, 18.604], [4.422, 1.758, 16.222], [8.615, 0.098, 24.39], [3.42, 0.371, 17.092], [9.067, -0.014, 18.745], [5.014, 3.578, 20.725], [3.364, 7.096, 24.392], [3.691, 1.85, 22.579], [7.685, 5.563, 18.456], [8.941, 8.849, 22.58], [3.708, 0.136, 19.081], [3.365, 3.598, 24.393], [10.237, 7.181, 20.71], [10.055, 0.1, 22.867], [3.258, 2.154, 14.726], [6.367, 1.894, 20.309], [10.457, 3.675, 16.161], [4.805, 0.1, 22.867], [6.173, 0.103, 24.341], [0.97, 5.353, 22.385], [8.942, 1.85, 22.578], [6.173, 7.102, 24.343], [1.163, 8.845, 20.308], [0.97, 8.852, 22.384], [5.018, 8.917, 18.748], [5.031, 5.408, 14.673], [7.47, 5.348, 23.969], [6.22, 8.852, 22.385], [5.037, 7.161, 20.648], [7.513, 3.468, 20.009], [8.615, 3.598, 24.392], [0.92, 1.739, 20.256], [5.064, 0.082, 20.749], [1.21, 8.294, 16.832], [10.37, 8.836, 18.671], [0.571, 9.855, 16.189], [2.298, 7.173, 20.411], [10.155, 1.685, 18.748], [10.275, 5.528, 18.737], [8.14, 1.658, 14.472], [1.938, 5.001, 11.622], [6.147, 5.093, 16.701], [2.302, 4.951, 15.127], [7.56, 0.283, 20.042], [6.192, 8.94, 16.575], [8.158, 9.11, 15.239], [11.075, 1.597, 14.475], [1.442, 3.174, 14.993], [6.613, 4.697, 11.754], [8.435, 0.379, 12.305], [9.702, 10.369, 14.446], [2.59, 2.142, 19.224], [3.691, 6.635, 14.786], [9.094, 3.677, 18.069], [2.64, 5.036, 19.251], [7.113, 6.921, 16.011]]}, "run_times": ["melt and quench of 2 cells with the learned potential PET-MAD, 64 runs (168 atoms): 3,967 to 7,503 s each on 4 vCPUs (AMD EPYC).", "r²SCAN relaxation, 128 runs (168 atoms): 435 to 2,648 s each on 16 vCPUs (AMD EPYC, Intel Xeon).", "HSE06 single point, 4 runs (168 atoms): 721 to 2,052 s each on 16 vCPUs (AMD EPYC, Intel Xeon)."]}